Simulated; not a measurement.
{"capacitor": "A film of wurtzite GaN (0001), 8 cation planes thick, at the polar bulk's lattice, between SrO-ended SrNbO₃(001) electrodes", "model": "It's a periodic stack at 0 K, which starts as one domain with abrupt, coherent interfaces, though the search may move their outermost anions. One slab of the electrode joins the film's top to the next image's bottom, which shorts the capacitor. The cell's area is 78.9 Å², each plane has 9 of the film's cations, and the electrodes are strained onto it. Unless a change is named, the film starts stoichiometric, in whole bilayers. Polarisation is counted from the flat, layered form's, so it points to the metal-polar face.", "method": "Plane-wave PAW DFT in VASP 6.6.1 at 520 eV, with 3 irreducible k-points, Gaussian smearing of 0.15 eV and no spin. For each face the learned potential PET-MAD proposed structures, from a basin-hopping search of the registry and the outermost atoms' places, at one orientation of the electrode. Where it found several low ones, they were ranked by three DFT steps each, in a film of 6 cation planes whose middle was held as in the bulk. The whole stack's atoms and its third cell vector were then relaxed in r²SCAN+rVV10, with PET-MAD proposing the steps. Every other method is a single point on that structure. A barrier is the distance from the Fermi level to the film's band edge, extrapolated to its outermost cations along the straight line of the electrostatic potential at its middle's atoms, whose slope is the field. In a polar (001) fluorite that line is fitted with a tail from each face, which falls to 31% a plane, so its field is the one that the middle would have without the faces' distortions. r²SCAN+rVV10's edges are those of a crystal that repeats the film's middle, on a Γ-centred mesh and without spin–orbit coupling. Each other method's edges are those, moved by its difference from r²SCAN+rVV10 in the bulk. r²SCAN+rVV10, PBEsol, LDA and RPBE, whose gaps are too small, are each self-consistent in the whole stack. The values with HSE06's edges keep r²SCAN+rVV10's potential and Fermi level in the stack. The polarisation is the Berry phase of the crystal that repeats the middle, and the displacement field adds the electrons' response to the film's field, by PBEsol's optical permittivity. A layer's offset is null where it lacks a fifth or more of the bulk's anions. A contact is a pair within 1.2 times the sum of its covalent radii, and isn't a bond where anions lie between two metals.", "known_errors": "These ideal interfaces miss our marks against measured ones, which are rough, oxidised and full of defects. Our 52 barriers with HSE06's edges are a mean of 0.6 eV (28%) off, counting three that we couldn't calculate as wholly wrong, and their changes between electrodes 0.47 eV (94%), with 71% of signs right. In GaN the Fermi level always came out too near the valence band, by up to 1.2 eV. In our own tests, HSE06 in the whole stack differed from its edges alone by a mean of 0.15 eV, and by up to 0.7 (25%). An electrode twice as thick moved two stacks' barriers by up to 0.07 eV (3%), and Quantum ESPRESSO matched VASP's PBEsol barriers to a mean of 0.01 eV (under 1%). The barriers' changes on switching also miss our mark. Eight are a mean of 0.7 eV (130%) from measured ones, which is worse than guessing no change. SrRuO₃'s screening length on BaTiO₃ is 2.1 and 3.4 times two measured ones. An electrode twice as thick moved two stacks' changes by 0.05 eV (14 and 10%). Faces of nearly the same energy can have very different barriers, and the search can miss a lower one. Between HfO₂, Hf₀.₅Zr₀.₅O₂ and ZrO₂ on one electrode, beyond the usual shift between those films, 30% of the barriers differed by over 0.25 eV (14% of their mean), and the worst by 2.5 eV, which can reverse the change on switching. So such a difference may come from the face that was found, and not from the film or electrode.", "numerical_checks": "The relaxation took 11 DFT points, and left a largest force of 0.028 eV/Å. A single point with spin ended with moments of up to 0.27 µB, on Nb, and an energy 0.040 eV a cell lower. A finer k-mesh moves PBEsol's barriers by up to 0.030 eV (1.6% of its gap), and the voltage across the film from -2.514 to -2.547 V (by 1%). Spin moves r²SCAN+rVV10's barriers by up to 0.011 eV (0.5% of its gap), and the voltage across the film from -2.785 to -2.769 V (by 1%).", "doubts": ["Some of these results are doubtful; see the notes after them."], "the_film's_bulk": {"lattice": "stress-free", "atoms_in_its_cell": 4, "that_cell's_r²SCAN+rVV10_edges_A": [3.181, 3.181, 5.181], "angles_deg": [90.0, 90.0, 120.0], "gaps_eV": {"r²SCAN+rVV10": 2.32, "PBEsol": 1.91, "LDA": 1.96, "RPBE": 2.01, "TASK": 3.0, "HSE06": 3.25}, "the_polar_phase's_r²SCAN+rVV10_polarisation_across_the_film_uC_per_cm2": 133.9, "its_PBEsol_optical_permittivity": 5.9}, "the_electrodes": {"crystal": "cubic perovskite SrNbO₃", "face": "SrO-ended SrNbO₃(001)", "r²SCAN+rVV10_bulk_a_b_c_A": [4.026, 4.026, 4.026], "principal_strains_to_fit_the_film_percent": [0.6, -3.2], "atomic_planes": 7, "atoms_in_its_first_plane": {"O": 5, "Sr": 5}}, "on_switching": {"about": "The downward state is the upward one inverted. Each polarity has its own lowest interfaces, so these include any change in their bonding or registry, which a real electrode may not follow. The effective screening length is ε₀ times the barrier's change over the displacement field's, and is negative where that bonding outweighs the imperfect screening.", "either_electrode": {"electron_barrier_with_the_polarisation_pointing_away_less_towards_it_eV": {"r²SCAN+rVV10": 2.79, "PBEsol": 2.51, "LDA": 2.52, "RPBE": 2.62, "the_methods_agree_in_sign": "yes", "PBEsol_on_a_finer_k-mesh": 2.55, "r²SCAN+rVV10_with_spin": 2.77}, "r²SCAN+rVV10_effective_screening_length_A": 0.105}}, "polarised_upwards": {"outcome": "It stays polar, with 94% of the bulk's polarisation across its middle.", "between_the_outermost_cation_planes_A": 18.06, "barriers_at_the_bottom_and_top_eV": {"HSE06's edges on r²SCAN+rVV10's line-up": {"for_electrons": [2.61, -0.17], "for_holes": [0.63, 3.41]}, "r²SCAN+rVV10": {"for_electrons": [2.24, -0.54], "for_holes": [0.07, 2.85]}, "PBEsol": {"for_electrons": [1.88, -0.63], "for_holes": [0.01, 2.53]}, "LDA": {"for_electrons": [1.96, -0.56], "for_holes": [0.0, 2.51]}, "RPBE": {"for_electrons": [1.96, -0.65], "for_holes": [0.04, 2.66]}, "PBEsol_on_a_finer_k-mesh": {"for_electrons": [1.91, -0.63], "for_holes": [-0.02, 2.53]}, "r²SCAN+rVV10_with_spin": {"for_electrons": [2.23, -0.54], "for_holes": [0.08, 2.85]}}, "upward_field_in_the_film_MV_per_cm": {"r²SCAN+rVV10": -15.4, "PBEsol": -13.9, "LDA": -13.9, "RPBE": -14.5}, "r²SCAN+rVV10_in_the_middle": {"upward_polarisation_of_its_structure_at_no_field_uC_per_cm2": 126.0, "upward_displacement_field_uC_per_cm2": 118.0, "strain_across_the_film_percent": -0.4}, "r²SCAN+rVV10_cation_planes_from_the_bottom": {"height_A": [0.0, 2.57, 5.15, 7.73, 10.31, 12.89, 15.48, 18.06], "cations'_offset_above_their_layer's_anions_A": [0.67, 0.59, 0.59, 0.6, 0.59, 0.59, 0.6, 0.58], "that_offset_in_the_bulk_A": [0.64, 0.64, 0.64, 0.64, 0.64, 0.64, 0.64, 0.64], "states_at_the_Fermi_level_per_eV_and_cation": [0.011, 0.0013, 9.9e-05, 3.7e-05, 0.00013, 0.0006, 0.0052, 0.015], "cations'_mean_Bader_charge_e": [1.56, 1.62, 1.62, 1.62, 1.62, 1.62, 1.6, 1.09]}, "r²SCAN+rVV10_interfaces": {"bottom": {"outermost_cations_to_the_electrode's_first_plane_A": 3.04, "that_plane's_buckling_A": 1.04, "outermost_non-metals'_heights_beyond_those_cations_A": {"N": [0.58, 0.58, 0.62, 0.65, 0.69, 0.71, 0.72, 0.72, 0.73]}, "contacts_from_the_film_to_the_electrode": [{"pair": "N–Sr", "per_nm2": 17.7, "shortest_and_mean_A": [2.43, 2.63]}, {"pair": "Ga–Sr", "per_nm2": 17.7, "shortest_and_mean_A": [2.82, 3.21]}], "Bader_charge_of_the_electrode's_nearer_half_e_per_nm2": 4.63, "outermost_non-metals'_mean_Bader_charges_e": {"N": -1.66}, "search": "Of 192 structures relaxed on PET-MAD, no other was distinct and low enough to try in DFT."}, "top": {"outermost_cations_to_the_electrode's_first_plane_A": 3.34, "that_plane's_buckling_A": 0.27, "outermost_non-metals'_heights_beyond_those_cations_A": {"N": [-0.6, -0.6, -0.59, -0.59, -0.58, -0.58, -0.58, -0.57, -0.56]}, "contacts_from_the_film_to_the_electrode": [{"pair": "Ga–Sr", "per_nm2": 10.1, "shortest_and_mean_A": [3.31, 3.42]}], "Bader_charge_of_the_electrode's_nearer_half_e_per_nm2": 2.39, "outermost_non-metals'_mean_Bader_charges_e": {"N": -1.58}, "search": "PET-MAD relaxed 192 structures, and DFT tried 4. In J/m² over the chosen one they had 0.00, 0.05, 0.04, 0.00 in r²SCAN+rVV10, roughly, and 0.00, 0.07, 0.08, 0.08 on PET-MAD."}}, "r²SCAN+rVV10_structure": {"formula": "N72Ga72O50Sr20Nb15", "cell_A": [[0.0, 5.51, 0.0], [-14.316, 2.755, 0.0], [-5.243, 0.196, 36.912]], "only_these_atoms_are_printed": "those from 0.7 Å inside the outermost cations' planes to 3.7 Å outside", "atoms_x_y_z_A": "O -1.16 5.02 -3.54; O -7.07 5.14 -3.54; O -13.17 5.04 -3.53; O -4.59 2.15 -3.48; O -9.96 2.08 -3.44; Sr -1.49 2.31 -2.65; Sr -7.28 2.09 -2.63; Sr -10.56 4.79 -2.58; Sr -13.01 7.49 -2.54; Sr -4.69 4.74 -2.50; N -11.18 6.41 -0.73; N -6.36 3.66 -0.72; N -3.17 3.68 -0.72; N -12.71 3.64 -0.71; N -0.04 3.68 -0.69; N -4.80 6.38 -0.65; N -9.54 3.73 -0.62; N -7.98 6.50 -0.58; N -1.60 1.01 -0.58; Ga -4.76 2.71 -0.08; Ga -12.77 5.47 -0.06; Ga -11.11 2.74 -0.04; Ga -6.41 5.50 -0.02; Ga -3.16 5.53 -0.02; Ga -0.05 0.03 -0.01; Ga -9.53 5.58 0.04; Ga -7.98 2.83 0.07; Ga -1.62 2.83 0.11; N -7.98 2.75 17.46; N -6.39 5.59 17.46; N -11.15 2.75 17.47; N -12.74 5.59 17.47; N -9.56 5.58 17.48; N -1.59 2.78 17.48; N -3.23 5.53 17.48; N -14.32 8.25 17.49; N -4.82 2.73 17.50; Ga -12.73 3.75 17.70; Ga -6.40 3.75 17.70; Ga -9.56 3.73 17.71; Ga -1.60 0.92 17.74; Ga -3.22 3.67 17.75; Ga -7.98 6.44 18.46; Ga -11.14 6.42 18.47; Ga -14.26 6.43 18.50; Ga -4.88 6.41 18.51; Sr -9.49 5.28 21.23; Sr -12.28 7.81 21.25; Sr -6.84 2.30 21.27; Sr -0.95 2.48 21.43; Sr -3.85 5.23 21.44; O -12.54 4.74 21.45; O -6.86 4.76 21.46; O -9.56 2.82 21.47; O -3.52 2.62 21.47; O -1.31 5.43 21.50"}}, "notes_on_the_results": {"doubts": ["In this stack, the bottom electrode's plane 1, counted from the film, rearranged, with atoms 0.5 Å (rms) from its crystal's sites.", "In this stack, in r²SCAN+rVV10 a band edge at a face is past the Fermi level, so carriers have spilled into the film. "]}, "run_times": ["r²SCAN+rVV10 relaxation of the film's bulk crystal in VASP (4 atoms): 376 s on 32 vCPUs (AMD EPYC).", "r²SCAN+rVV10, PBEsol, LDA, RPBE, TASK band edges of the film's bulk crystal in VASP (4 atoms): 32 s on 32 vCPUs (AMD EPYC).", "HSE06 band edges of the film's bulk crystal in VASP (4 atoms): 191 s on 32 vCPUs (AMD EPYC).", "r²SCAN+rVV10 Berry phases and PBEsol optical permittivity of the film's bulk crystal in VASP (4 atoms): 230 s on 32 vCPUs (AMD EPYC).", "r²SCAN+rVV10 relaxation of an electrode's bulk crystal in VASP (5 atoms): 493 s on 16 vCPUs (AMD EPYC).", "search for an interface's structure with the learned potential PET-MAD, 2 runs (157 atoms): 947 to 1,147 s each on 32 vCPUs (AMD EPYC, Intel Xeon).", "first relaxation of a capacitor with the learned potential PET-MAD, 5 runs (193 to 229 atoms): 24 to 29 s each on 8 vCPUs (AMD EPYC, Intel Xeon).", "r²SCAN+rVV10 relaxation of a capacitor in VASP, with steps from PET-MAD, 6 runs (193 to 229 atoms): 5,741 to 18,321 s each on 32 vCPUs (AMD EPYC, Intel Xeon).", "r²SCAN+rVV10 single point of a capacitor in VASP, with Bader charges by critic2 (229 atoms): 3,119 s on 32 vCPUs (Intel Xeon).", "PBEsol, LDA, RPBE single points of a capacitor in VASP (229 atoms): 3,548 s on 32 vCPUs (AMD EPYC).", "PBEsol single point of a capacitor in VASP (229 atoms): 3,754 s on 32 vCPUs (Intel Xeon).", "r²SCAN+rVV10 single point of a capacitor with spin in VASP (229 atoms): 13,589 s on 32 vCPUs (AMD EPYC).", "single points of a capacitor in VASP, with no result: 6,101 s on 32 vCPUs (Intel Xeon).", "r²SCAN+rVV10 band edges and Berry phase of a crystal that repeats the film's middle in VASP (4 atoms): 35 s on 32 vCPUs (AMD EPYC)."]}